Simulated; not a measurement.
{"formula": "YFe10Si2", "space_group": "Immm", "property": "orbital make-up of the electronic states", "method": {"name": "r²SCAN, with Löwdin's projections of the states", "program": "our DFT code", "known_error": "In our tests on 61 crystals, our DFT code and VASP agreed within 0.05 eV on a centre and 1 point on a share nine times in ten, but another choice of orbitals often changes a share by 10 to 60% of itself, and typically moves a centre by 0.1 eV, or by 0.3 for an early metal's d and 0.7 for a metal's p."}, "notes": ["Our DFT code projects the states on free atoms' orbitals, made orthogonal by Löwdin's method, and our own script averages over energy, so counts and shares are approximate.", "A shell's centre is the mean energy of the middle 80% of its filled states, over all its element's atoms, and its marks are the means around their 10% and 90% points. Its count includes its share of the bonds, so a formally empty shell has one too.", "Energies are from the Fermi level, and states are counted down to −12 eV, or −17 for Y 4d and Si 3p. A shell may have gaps between its marks, so its centre is a mean and needn't be a level. Weight in a distant band can pull a mark far out, and the centre too.", "Densities of states are of both spins, and are converged to about 5%, except beside narrow peaks and in dips. Those at the Fermi level are averaged over about 0.1 eV, so beside a steep edge they take in its tail.", "The rest of the states lies in shells that aren't named, such as most elements' outer s, or in no orbital, as between the atoms. Most metals' empty p shells aren't projected on, so their neighbours' counts and shares take in part of that weight.", "The d shell of Y is wide enough to take in part of the neighbours' states, so its weight in the filled states and at the Fermi level can be too high.", "The remaining notes are on the crystal's structure and ground state.", "r²SCAN puts the magnetic metals Cr, Fe and Co too low in energy beside many of their compounds, so one that has been made can seem unstable, most of all where that element is among its competing phases.", "r²SCAN can give a metal moments that are too large, or that the real one lacks, and can choose the wrong order."], "values": {"filled_shells": {"Y 4d": {"electrons_per_atom": 2.4, "centre_eV": -2.62, "lower_mark_eV": -6.4, "upper_mark_eV": -0.5}, "Fe 3d": {"electrons_per_atom": 6.8, "centre_eV": -2.54, "lower_mark_eV": -4.5, "upper_mark_eV": -0.8}, "Si 3p": {"electrons_per_atom": 3.3, "centre_eV": -4.18, "lower_mark_eV": -6.3, "upper_mark_eV": -1.3}}, "states_at_the_fermi_level_per_eV_per_atom": 0.59, "mean_states_per_eV_per_atom_in_ranges_from_the_fermi_level": {"−1.5 to 0 eV": 1.07, "−0.3 to 0 eV": 0.58, "0 to 0.3 eV": 0.53, "0 to 1.5 eV": 0.66}, "shares_at_the_fermi_level_percent": {"Fe 3d": 73, "Si 3p": 8, "Y 4d": 6, "the rest": 13}, "states_at_the_fermi_level_per_eV_per_atom_of_its_element": {"Y 4d": 0.45, "Fe 3d": 0.57, "Si 3p": 0.29}}, "structure": {"cell": {"a": 4.776, "b": 8.366, "c": 8.423}, "sites": [["Y", "2a", 0, 0, 0], ["Fe", "4g", 0, 0.3557, 0], ["Fe", "4h", 0, 0.2843, 0.5], ["Fe", "4i", 0, 0, 0.3594], ["Fe", "8k", 0.25, 0.25, 0.25], ["Si", "4j", 0.5, 0, 0.2335]], "relaxed_in": "r²SCAN", "starting_structure": "a calculated one from the Materials Project"}, "ground_state": {"method": "r²SCAN", "program": "our DFT code", "energy_above_hull_meV_per_atom": 38, "magnetic_order": "ferromagnetic"}, "notes_on_the_results": {"notes": ["Within 1.5 eV of the Fermi level the density of states, per eV and atom and averaged over about 0.1 eV, is highest (1.59) at −1.10 eV. Within 1.5 eV of the Fermi level it is lowest (0.45) at +0.30 eV."]}, "run_times": {"this_property": ["Our DFT code, r²SCAN single point with density of states (13 atoms, 9×9×9 k-mesh, 16×16×16 k-mesh for the density of states, spin-polarised): 2.1 min on 16 vCPUs (AMD EPYC)."]}}